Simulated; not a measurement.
{"formula": "SrBiO2(NO3)", "space_group": "Cm", "property": "Bader charges", "method": {"name": "r²SCAN, with Bader's analysis of the density", "program": "our DFT code", "known_error": "In our tests on over 100 crystals, our DFT code's and VASP's mean charges of an element differed by 0.01 e in the median, and by about 0.3 e at most, in perchlorates, where our DFT code's match a calculation with all the electrons."}, "notes": ["Sites are numbered by element in the order of the structure's list, and are given only where an element's atoms differ by 0.05 e or more.", "A Bader charge is not an oxidation state: in a salt it's usually smaller, and in an alloy it also counts how the atoms share the space.", "Our own script averages the atoms' charges, and gives any maximum of the density on a bond between two like atoms of a non-metal or metalloid to those atoms.", "The values leave out spin–orbit coupling."], "caution": "The crystal's structure or ground state is in some doubt; see the notes after the results.", "values": {"mean_charges_e": {"Sr": 1.67, "Bi": 1.84, "N": 0.89, "O": -0.88}, "charges_of_unlike_sites_e": {"O1": -0.6, "O2": -0.64, "O3": -0.61, "O4": -1.3, "O5": -1.29, "O6": -0.6}, "mean_basin_volumes_Å3": {"Sr": 17.1, "Bi": 23.3, "N": 6.0, "O": 14.7}}, "structure": {"cell": {"a": 5.688, "b": 14.469, "c": 5.83, "beta": 89.49}, "sites": [["Sr", "4b", 0, 0.1569, 0], ["Bi", "4b", -0.0013, 0.3187, 0.5029], ["N", "2a", 0.4791, 0, 0.9708], ["N", "2a", 0.9818, 0, 0.4744], ["O", "2a", 0.2828, 0, 0.8747], ["O", "2a", 1.0501, 0, 0.2674], ["O", "4b", 0.075, 0.4246, 1.0183], ["O", "4b", 0.2474, 0.2484, 0.2722], ["O", "4b", 0.2476, 0.2493, 0.7328], ["O", "4b", 0.4477, 0.4249, 0.5736]], "relaxed_in": "r²SCAN", "starting_structure": "a calculated one from the Materials Project"}, "ground_state": {"method": "r²SCAN", "program": "our DFT code", "energy_above_hull_meV_per_atom": 0, "magnetic_order": "none"}, "notes_on_the_results": {"notes": ["The remaining notes are on the crystal's structure and ground state.", "The crystal's relaxation moved far from the starting structure.", "Learned potentials relaxed some other structures of this formula and put them higher, and DFT didn't calculate them, so one may still be lower.", "Without spin–orbit coupling, a wide gap in r²SCAN of an oxide of Bi is typically within about 10% of the measured edge of absorption."]}, "run_times": {"this_property": ["Our DFT code, r²SCAN single point with Bader charges (16 atoms, 160 k-points): 9 s on 16 vCPUs (AMD EPYC)."]}}